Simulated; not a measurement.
{"material": "amorphous SiO₂/largely crystalline HfO₂ with an oxide layer of 50% Hg and 50% Yb", "family": "dipole layers between amorphous silica and largely crystalline hafnia", "design": {"dopant": "Yb", "codopant": "Hg", "share": 50}, "added_cations_1e14_per_cm2": {"Hg": 3.63, "Yb": 3.63}, "method": "Learned potentials made this structure. NEP89 quenched the two films, and PET-MAD relaxed them, and then, with every mass set to 25 u, melted the middle of the stack at 5000 K, held it at 3200 K for 4.5 ps, cooled it to 1400 K in 9 ps and then to 100 K, and relaxed it. r²SCAN in VASP at 420 eV (PAW, Γ point, dipole correction) then relaxed it for up to 12 steps, towards 0.12 eV/Å. Atoms tagged 0 stayed where the potentials put them, and those tagged 2 moved as one body. A threshold shift is the vacuum step of a blank, which is the same stack with a layer of HfO₂, less this stack's. The learned potential is poor for open 4f shells, so it melted Lu in place of Yb, and only the DFT relaxation tells the two apart. There Yb is trivalent, with its 4f electrons held in the core, so their levels are left out of the gap. Our DFT code has no PAW file of Eu, Gd or Yb with 4f in the core, so VASP calculated these cells. The undoped ones are our DFT code's.", "check_against_measurements": "This method missed its check: for six elements, differences between mean shifts were 0.32 V off, where 0.25 was allowed and predicting no change gives 0.44. That supports a large change's direction, and not its size. The other quantities are unchecked. No measured shift was compared for Hg. No measured shift was compared for Yb.", "limits": "There is no silicon channel, gate metal or fixed charge, and the layer was put at the interface by hand. The potentials have no explicit long-range electrostatics. PET-MAD's energies favour large dipoles more than r²SCAN's do, so it probably exaggerates differences between layers. The slab's free faces can set its gap. The melt's height is fixed by an assumed volume for each oxide, which the added thickness mostly repeats.", "note": "This is one small glass. Its step scatters from glass to glass by 0.6 to 1.2 V, depending on the layer, so only the mean of many is a prediction. A state's shares are of its weight inside VASP's PAW spheres, and another division would give other shares.", "zero_of_the_shifts": "The blank only adds HfO₂ to HfO₂, which should shift nothing, yet its vacuum step lies 0.26 ± 0.05 V from that of the stack with no layer, for an unknown cause. So the zero of these shifts is unsure by about that much, and those from the blank were mostly more negative than the measured ones.", "left_out_of_the_mean_because": "the gap was under 0.2 eV", "r2SCAN": {"vacuum_step_hafnia_less_silica_eV": -1.18, "slab_gap_eV": -0.021, "highest_filled_state_shares": {"O": 0.99, "Si": 0.01, "Hf": 0.0, "Hg": 0.0, "Yb": 0.0}, "lowest_empty_state_shares": {"O": 0.65, "Si": 0.0, "Hf": 0.04, "Hg": 0.29, "Yb": 0.03}, "threshold_shift_V": -0.215, "largest_force_left_eV_per_angstrom": 2.018, "dopants": {"Hg": {"effective_coordination_number": 2.37, "oxygen_bond_angstrom": 2.178, "share_of_its_oxygens_on_Si": 0.44, "share_of_its_oxygens_on_Hf": 0.44}, "Yb": {"effective_coordination_number": 4.64, "oxygen_bond_angstrom": 2.145, "share_of_its_oxygens_on_Si": 0.32, "share_of_its_oxygens_on_Hf": 0.74}}, "Si_O_Si_bridges": 43, "oxygens_on_one_Si": 10, "O_O_bonds": 0}, "structure_from_the_learned_potentials": {"cell_angstrom": [10.5, 10.5, 29.0], "elements": "O O Si O Si O O O O O Si Si O O O O O O O Si O O Si O O O O O Si O O O O Si O Si O Si O O Si O O O Si O O O Si O Si Si Si Si Si O O O O O O O O O Si Si Si Si O Si O Si O O O Hf O O O O O O O Hf Hf O O O O O Hf Hf O O O O O O Hf Hf O O Hf O Hf O O Hf Hf O Hf Hf O O Hf O Hf O O Hf O O O O O O Hf O Hf O O Hf O O O Hf O Hf Hf O O Hf Hf O O O O Hg Hg Yb O Yb Yb Hg Hg O O O Yb O O O", "tags": "111011001000011111000100110010101011101010011011010000000011000001111111212212121112222111212211112111111221122112221222212122221122111211222112111111111111111111", "positions_angstrom": [[1.831, 3.548, 12.253], [10.206, 4.654, 9.471], [2.267, 0.475, 9.397], [2.556, 7.418, 8.648], [4.508, 4.474, 16.822], [7.134, 1.511, 13.331], [2.048, 0.667, 7.821], [3.734, 3.728, 5.887], [1.538, 9.579, 9.792], [0.396, 8.59, 7.603], [4.088, 7.032, 8.298], [5.14, 9.681, 6.769], [4.251, 5.845, 7.21], [1.81, 0.98, 12.751], [4.625, 7.915, 11.877], [6.081, 5.808, 11.748], [0.134, 7.347, 9.804], [0.648, 5.79, 11.768], [7.866, 5.01, 7.498], [4.957, 4.532, 6.572], [5.914, 10.472, 7.97], [8.168, 0.05, 9.31], [1.022, 4.642, 8.461], [4.654, 8.32, 7.508], [6.186, 1.617, 10.191], [6.339, 8.898, 10.114], [7.579, 8.41, 7.799], [7.849, 2.363, 8.238], [8.274, 2.47, 12.607], [9.134, 9.117, 5.727], [9.444, 2.522, 13.706], [1.551, 3.405, 7.549], [7.1, 4.25, 9.871], [1.189, 8.236, 8.952], [5.207, 10.418, 11.954], [10.188, 5.948, 10.492], [7.091, 8.634, 12.652], [7.139, 3.821, 8.318], [3.409, 5.62, 11.793], [9.204, 5.132, 5.355], [1.977, 5.147, 12.417], [6.347, 9.361, 5.693], [3.873, 10.435, 6.096], [2.252, 4.986, 9.406], [5.86, 8.955, 11.669], [7.524, 7.031, 5.612], [8.646, 6.052, 11.029], [1.716, 1.724, 10.268], [2.306, 0.413, 6.237], [3.856, 0.366, 9.739], [7.704, 5.474, 5.95], [7.001, 9.549, 8.793], [0.225, 5.644, 5.743], [2.143, 3.384, 6.007], [7.676, 8.526, 6.174], [5.615, 3.677, 7.789], [6.231, 4.824, 5.543], [2.024, 1.841, 5.504], [4.827, 6.56, 9.636], [8.606, 1.966, 11.056], [0.423, 7.21, 5.287], [0.58, 5.734, 7.337], [1.295, 9.807, 5.572], [1.266, 4.502, 5.178], [0.193, 8.676, 6.012], [4.663, 6.414, 11.237], [7.405, 5.032, 11.241], [7.757, 1.562, 9.719], [7.69, 3.982, 12.431], [4.836, 1.053, 10.842], [3.968, 2.171, 11.629], [2.318, 2.131, 11.74], [9.224, 6.879, 21.987], [3.899, 5.956, 16.441], [7.475, 9.632, 23.76], [5.727, 8.343, 23.381], [2.22, 0.616, 18.333], [2.229, 4.359, 21.797], [5.524, 5.196, 18.033], [3.979, 1.949, 23.819], [3.361, 3.599, 17.668], [0.428, 1.768, 16.378], [2.156, 5.899, 18.395], [9.231, 3.1, 23.385], [0.476, 0.515, 22.286], [5.733, 4.351, 21.8], [0.48, 1.949, 23.814], [7.46, 0.225, 20.134], [5.594, 8.036, 17.875], [9.144, 2.759, 18.107], [9.225, 8.344, 23.379], [4.704, 9.516, 16.504], [3.972, 9.633, 23.755], [7.476, 7.192, 23.807], [0.632, 8.272, 19.632], [5.813, 2.628, 18.224], [4.067, 5.527, 20.15], [9.179, 0.177, 18.178], [7.476, 5.76, 22.281], [7.513, 1.506, 18.424], [5.711, 0.094, 18.169], [3.932, 2.961, 20.009], [3.982, 6.869, 18.513], [0.431, 0.224, 20.156], [2.314, 9.502, 19.62], [3.974, 7.194, 23.807], [3.976, 4.389, 23.752], [0.334, 1.423, 18.288], [9.208, 9.31, 19.657], [0.472, 9.635, 23.751], [3.975, 5.762, 22.281], [5.785, 9.291, 19.741], [7.434, 8.194, 19.841], [7.481, 1.947, 23.822], [3.977, 0.515, 22.293], [0.478, 4.39, 23.748], [2.351, 4.262, 19.638], [5.73, 9.602, 21.802], [2.227, 6.882, 21.983], [5.731, 3.098, 23.387], [2.229, 1.63, 21.998], [9.278, 5.368, 18.069], [5.726, 6.876, 21.99], [4.012, 8.213, 20.057], [2.224, 9.605, 21.797], [9.229, 4.354, 21.797], [2.23, 3.101, 23.383], [5.73, 1.626, 22.005], [4.062, 1.585, 18.415], [2.959, 8.525, 17.79], [9.227, 1.63, 22.001], [7.478, 0.512, 22.294], [0.378, 5.486, 20.167], [7.442, 5.412, 20.046], [0.585, 7.172, 16.385], [2.226, 8.346, 23.376], [4.028, 0.274, 20.124], [5.799, 4.019, 19.753], [0.476, 5.764, 22.275], [7.481, 4.388, 23.755], [9.221, 9.605, 21.8], [9.233, 4.138, 19.659], [0.263, 6.731, 18.347], [0.477, 7.194, 23.803], [7.544, 6.504, 15.943], [0.744, 3.06, 19.441], [1.97, 5.614, 13.942], [2.716, 10.145, 13.824], [9.672, 8.614, 15.638], [5.854, 1.727, 15.15], [7.616, 1.784, 16.275], [7.446, 6.707, 18.047], [2.389, 6.91, 15.408], [7.108, 7.389, 14.26], [8.297, 10.338, 14.288], [5.186, 3.676, 15.644], [6.066, 9.966, 15.254], [7.538, 2.899, 19.988], [9.369, 2.875, 15.775], [3.435, 8.731, 15.018], [4.137, 0.938, 16.39], [9.166, 8.016, 18.054]]}, "structure_after_r2SCAN": {"cell_angstrom": [10.5, 10.5, 29.0], "elements": "O O Si O Si O O O O O Si Si O O O O O O O Si O O Si O O O O O Si O O O O Si O Si O Si O O Si O O O Si O O O Si O Si Si Si Si Si O O O O O O O O O Si Si Si Si O Si O Si O O O Hf O O O O O O O Hf Hf O O O O O Hf Hf O O O O O O Hf Hf O O Hf O Hf O O Hf Hf O Hf Hf O O Hf O Hf O O Hf O O O O O O Hf O Hf O O Hf O O O Hf O Hf Hf O O Hf Hf O O O O Hg Hg Yb O Yb Yb Hg Hg O O O Yb O O O", "tags": "111011001000011111000100110010101011101010011011010000000011000001111111212212121112222111212211112111111221122112221222212122221122111211222112111111111111111111", "positions_angstrom": [[1.893, 3.596, 12.39], [10.327, 4.655, 9.569], [2.233, 0.503, 9.403], [2.556, 7.418, 8.648], [4.124, 4.834, 17.049], [6.658, 1.823, 13.342], [2.048, 0.667, 7.821], [3.734, 3.728, 5.887], [1.511, 9.595, 9.79], [0.396, 8.59, 7.603], [4.088, 7.032, 8.298], [5.14, 9.681, 6.769], [4.251, 5.845, 7.21], [1.676, 1.009, 12.624], [4.556, 7.939, 11.809], [6.096, 5.891, 11.73], [0.212, 7.304, 9.839], [0.707, 5.801, 11.849], [7.866, 5.01, 7.498], [4.957, 4.532, 6.572], [5.914, 10.472, 7.97], [8.152, 0.062, 9.322], [1.022, 4.642, 8.461], [4.654, 8.32, 7.508], [6.114, 1.635, 10.131], [6.36, 8.89, 10.124], [7.579, 8.41, 7.799], [7.849, 2.363, 8.238], [8.01, 2.521, 12.654], [9.134, 9.117, 5.727], [9.097, 2.349, 13.866], [1.551, 3.405, 7.549], [7.108, 4.278, 9.873], [1.189, 8.236, 8.952], [5.169, 10.45, 11.941], [10.237, 5.959, 10.584], [6.918, 8.673, 12.742], [7.139, 3.821, 8.318], [3.412, 5.607, 11.716], [9.204, 5.132, 5.355], [2.055, 5.194, 12.51], [6.347, 9.361, 5.693], [3.873, 10.435, 6.096], [2.372, 4.95, 9.303], [5.784, 8.996, 11.635], [7.524, 7.031, 5.612], [8.681, 6.091, 11.025], [1.706, 1.814, 10.224], [2.306, 0.413, 6.237], [3.811, 0.373, 9.761], [7.704, 5.474, 5.95], [7.001, 9.549, 8.793], [0.225, 5.644, 5.743], [2.143, 3.384, 6.007], [7.676, 8.526, 6.174], [5.615, 3.677, 7.789], [6.231, 4.824, 5.543], [2.024, 1.841, 5.504], [4.853, 6.559, 9.613], [8.442, 1.966, 11.138], [0.423, 7.21, 5.287], [0.58, 5.734, 7.337], [1.295, 9.807, 5.572], [1.266, 4.502, 5.178], [0.193, 8.676, 6.012], [4.66, 6.429, 11.202], [7.412, 5.101, 11.218], [7.695, 1.566, 9.731], [7.733, 4.117, 12.446], [4.795, 1.08, 10.839], [3.931, 2.182, 11.649], [2.287, 2.2, 11.715], [8.872, 7.32, 22.11], [3.527, 6.311, 16.648], [7.123, 10.073, 23.883], [5.375, 8.784, 23.504], [1.885, 1.074, 18.573], [1.877, 4.8, 21.92], [5.132, 5.567, 18.234], [3.627, 2.39, 23.942], [2.973, 3.978, 17.904], [0.219, 2.115, 16.593], [1.832, 6.328, 18.597], [8.879, 3.541, 23.508], [0.124, 0.956, 22.409], [5.381, 4.792, 21.923], [0.128, 2.39, 23.937], [7.056, 0.71, 20.27], [5.226, 8.424, 18.052], [8.828, 3.167, 18.193], [8.873, 8.785, 23.502], [4.305, 9.914, 16.743], [3.62, 10.074, 23.878], [7.124, 7.632, 23.93], [0.329, 8.742, 19.7], [5.422, 3.022, 18.427], [3.7, 5.943, 20.295], [8.834, 0.636, 18.384], [7.124, 6.201, 22.403], [7.178, 1.922, 18.549], [5.303, 0.499, 18.324], [3.57, 3.366, 20.202], [3.639, 7.267, 18.714], [0.08, 0.66, 20.303], [1.997, 9.927, 19.801], [3.622, 7.634, 23.929], [3.624, 4.83, 23.875], [0.023, 1.843, 18.504], [8.913, 9.739, 19.82], [0.12, 10.076, 23.874], [3.623, 6.203, 22.403], [5.396, 9.728, 19.915], [7.096, 8.699, 20.008], [7.129, 2.388, 23.944], [3.625, 0.956, 22.416], [0.126, 4.831, 23.871], [2.048, 4.632, 19.817], [5.378, 10.043, 21.925], [1.875, 7.323, 22.106], [5.379, 3.538, 23.51], [1.877, 2.07, 22.121], [8.951, 5.83, 18.292], [5.374, 7.317, 22.113], [3.627, 8.633, 20.215], [1.872, 10.046, 21.92], [8.877, 4.795, 21.92], [1.878, 3.542, 23.506], [5.378, 2.067, 22.128], [3.694, 1.97, 18.61], [2.689, 9.025, 17.942], [8.875, 2.071, 22.124], [7.126, 0.953, 22.416], [0.042, 5.945, 20.303], [7.048, 5.853, 20.216], [0.309, 7.439, 16.489], [1.874, 8.786, 23.499], [3.693, 0.702, 20.288], [5.433, 4.387, 19.929], [0.124, 6.205, 22.398], [7.129, 4.829, 23.878], [8.869, 10.046, 21.923], [8.963, 4.517, 19.801], [-0.022, 7.117, 18.515], [0.125, 7.635, 23.925], [7.158, 6.76, 16.16], [0.38, 3.52, 19.608], [2.117, 5.697, 14.015], [2.614, 10.44, 14.002], [9.168, 8.811, 15.907], [5.445, 2.119, 15.252], [7.195, 2.151, 16.418], [7.078, 7.088, 18.372], [2.08, 7.038, 15.493], [6.657, 7.476, 14.371], [7.697, 10.533, 14.434], [4.744, 3.972, 15.877], [5.605, 10.457, 15.359], [7.223, 3.36, 20.082], [9.132, 3.04, 15.884], [3.214, 8.992, 15.227], [3.753, 1.326, 16.583], [8.832, 8.409, 18.228]]}, "run_times": ["melt and quench of 2 cells with the learned potential PET-MAD, 64 runs (162 atoms): 2,066 to 5,110 s each on 4 vCPUs (AMD EPYC, Intel Xeon).", "r²SCAN relaxation in VASP, 114 runs (162 atoms): 1,235 to 19,064 s each on 16 vCPUs (AMD EPYC, Intel Xeon).", "HSE06 single point in VASP, 3 runs (162 atoms): 1,603 to 1,974 s each on 16 vCPUs (AMD EPYC)."]}